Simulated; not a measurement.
{"formula": "Ba4Se3Cl", "space_group": "I4/mmm", "property": "orbital make-up of the electronic states", "method": {"name": "r²SCAN+rVV10, with Löwdin's projections of the states", "program": "our DFT code", "known_error": "In our tests on 61 crystals, our DFT code and VASP agreed within 0.05 eV on a centre and 1 point on a share nine times in ten, but another choice of orbitals often changes a share by 10 to 60% of itself, and typically moves a centre by 0.1 eV, or by 0.3 for an early metal's d and 0.7 for a metal's p."}, "notes": ["Our DFT code projects the states on free atoms' orbitals, made orthogonal by Löwdin's method, and our own script averages over energy, so counts and shares are approximate.", "A shell's centre is the mean energy of the middle 80% of its filled states, over all its element's atoms, and its marks are the means around their 10% and 90% points. Its count includes its share of the bonds, so a formally empty shell has one too.", "Energies are from the Fermi level, and states are counted down to −17 eV. A shell may have gaps between its marks, so its centre is a mean and needn't be a level. Weight in a distant band can pull a mark far out, and the centre too.", "Densities of states are of both spins, and are converged to about 5%, except beside narrow peaks and in dips. Those at the Fermi level are averaged over about 0.1 eV, so beside a steep edge they take in its tail.", "The rest of the states lies in shells that aren't named, such as most elements' outer s, or in no orbital, as between the atoms. Most metals' empty p shells aren't projected on, so their neighbours' counts and shares take in part of that weight.", "The empty d shell of Ba is projected on for the shares, and not for the counts.", "The d shell of Ba is wide enough to take in part of the neighbours' states, so its weight at the Fermi level can be too high.", "These states are calculated without spin–orbit coupling, which would split Ba 5p and Se 4p."], "values": {"filled_shells": {"Ba 5p": {"electrons_per_atom": 6.0, "centre_eV": -14.79, "lower_mark_eV": -15.4, "upper_mark_eV": -13.9}, "Se 4p": {"electrons_per_atom": 5.4, "centre_eV": -3.73, "lower_mark_eV": -4.4, "upper_mark_eV": -3.3}, "Cl 3p": {"electrons_per_atom": 5.8, "centre_eV": -6.73, "lower_mark_eV": -7.0, "upper_mark_eV": -6.5}}, "states_at_the_fermi_level_per_eV_per_atom": 0.27, "mean_states_per_eV_per_atom_in_ranges_from_the_fermi_level": {"−1.5 to 0 eV": 0.083, "−0.3 to 0 eV": 0.25, "0 to 0.3 eV": 0.33, "0 to 1.5 eV": 0.57}, "shares_at_the_fermi_level_percent": {"Ba 5d": 91, "Se 4p": 4, "Cl 3p": 1, "the rest": 4}, "states_at_the_fermi_level_per_eV_per_atom_of_its_element": {"Ba 5d": 0.5, "Se 4p": 0.03, "Cl 3p": 0.015}}, "structure": {"cell": {"a": 6.525, "c": 13.056}, "sites": [["Ba", "4c", 0, 0.5, 0], ["Ba", "4e", 0, 0, 0.2467], ["Se", "2a", 0, 0, 0], ["Se", "4d", 0, 0.5, 0.25], ["Cl", "2b", 0, 0, 0.5]], "relaxed_in": "r²SCAN+rVV10", "starting_structure": "a calculated one from the Alexandria database"}, "ground_state": {"method": "r²SCAN+rVV10", "program": "our DFT code", "energy_above_hull_meV_per_atom": 7, "magnetic_order": "none"}, "notes_on_the_results": {"notes": ["Within 1.5 eV of the Fermi level the density of states, per eV and atom and averaged over about 0.1 eV, is highest (0.78) at the upper end of that range. Unaveraged, it is under 0.002, as in a gap or a very light band, from about −2.88 to −0.73 eV."]}, "run_times": {"this_property": ["Our DFT code, r²SCAN+rVV10 single point with density of states, 2 runs (8 atoms, 6×6×6 k-mesh, 11×11×11 k-mesh for the density of states): 21 to 28 s each on 16 vCPUs (Intel Xeon).", "Of these, the runs added for the analysis of the shells (methods run: r²SCAN+rVV10) used 7.5 vCPU-minutes.", "Of these, the runs added for the analysis of the Fermi level (methods run: r²SCAN+rVV10) used 5.6 vCPU-minutes.", "A calculation may also rest on runs that weren't added for it."]}}